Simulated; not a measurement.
{"formula": "PaPuO6", "space_group": "I4/m", "property": "relaxed structure and formation energy", "method": {"name": "r²SCAN", "program": "dft", "known_error": "On compounds of Pa to Cm in our tests, with or without rVV10, it missed over 50 measured formation enthalpies by 0.07 to 0.08 eV per atom and 147 volumes by 2.2% on average."}, "notes": ["A learned potential took the relaxation's first steps, and DFT finished it. No distortion of lower symmetry was looked for, except any that an order of spins or orbitals brings, so the crystal may be unstable against one.", "The values with spin–orbit coupling rest on a further run, with no atom moved and the spins started along c. All the others leave it out. With Pa to Cm we haven't tested the coupling's effect on the formation energy against measurement, and it can differ much between functionals and between programs.", "The hull is built from a list of measured and predicted phases of these elements, in the same method. Most of those were relaxed by a learned potential and then loosely by DFT, which in a few left the potential's cell as it was.", "In our tests the cohesive energies of Th to Cm missed by up to 1 eV per atom.", "The density takes Pu's mass number as 244.", "A label such as O1 counts that element's sites, in the structure's order.", "Our list of phases has no other structure of this formula, so none was compared.", "Few compounds of Pa have been made, so a missing competing phase is likelier than usual.", "A partly filled 5f shell has several states in r²SCAN, and a calculation can end in one that is up to 0.1 eV per atom above the lowest, with another gap and another ranking of the magnetic orders.", "The moments on plutonium are the spins alone, without the orbital moment, which opposes the spin and is usually as large or larger. The real moments on plutonium, and their order, may be quite different, or they may vanish.", "Protactinium and plutonium have no stable isotopes, so this crystal is radioactive.", "Its gap is called direct or indirect in the zone of the magnetic cell, which is twice as large as the crystal's primitive cell and folds its bands. r²SCAN puts the filled 5f levels of plutonium too high and the empty ones too low, so the real gap may be much wider than r²SCAN's, as it was by 1.5 to 2 eV in our tests of three dioxides.", "With spin–orbit coupling a gap in r²SCAN is usually too narrow, so it needn't be nearer the real one than the gap without.", "r²SCAN can choose the wrong magnetic order, or give one to a crystal that really has none."], "structure": {"cell": {"a": 5.867, "c": 8.359}, "sites": [["Pa", "2a", 0, 0, 0], ["Pu", "2b", 0, 0, 0.5], ["O", "4e", 0, 0, 0.2345], ["O", "8h", 0.2363, 0.3129, 0]], "relaxed_in": "r²SCAN", "before_relaxation": {"source": "a calculated one from the Alexandria database", "space_group": "I4/m", "cell": {"a": 5.948, "c": 8.372}, "sites": [["Pa", "2a", 0, 0, 0], ["Pu", "2b", 0, 0, 0.5], ["O", "4e", 0, 0, 0.2414], ["O", "8h", 0.2628, 0.275, 0]]}}, "values": {"formation_energy_eV_per_atom": -2.902, "energy_above_hull_meV_per_atom": 129, "cohesive_energy_eV_per_atom": 6.23, "band_gap_eV": 1.53, "gap_is_direct": false, "least_direct_gap_eV": 1.54, "density_g_per_cm3": 6.59, "volume_Å3_per_atom": 17.98, "magnetic_order": "antiferromagnetic", "kind_of_order_is_decided_in_this_method": true, "net_moment_μB_per_formula_unit": 0.0, "formation_energy_with_spin_orbit_eV_per_atom": -2.981, "band_gap_with_spin_orbit_eV": 1.07, "dimensions_of_bonding": 3, "is_polar": false, "nearest_neighbours_Å": {"Pu–O": 1.9, "Pa–O": 1.96}, "neighbours": {"Pa": "6 O (2 at 1.96 and 4 at 2.30 Å, the nearest two 180° apart) [PaO₆ octahedron, uneven bonds]", "Pu": "6 O (4 at 1.90 and 2 at 2.22 Å) [PuO₆ octahedron, uneven bonds]", "O1": "1 Pa at 1.96 Å and 1 Pu at 2.22 Å", "O2": "1 Pu at 1.90 Å and 1 Pa at 2.30 Å"}, "lowest_mixture_of_other_formulas": [{"formula": "Pa2O5", "space_group": "R-3m", "share_of_atoms": 0.438, "formation_energy_eV_per_atom": -3.848, "structure_is_from": "our own calculations"}, {"formula": "PuO2", "space_group": "Fm-3m", "share_of_atoms": 0.375, "formation_energy_eV_per_atom": -3.581, "structure_is_from": "the Materials Project"}, {"formula": "O2", "space_group": "C2/m", "share_of_atoms": 0.188, "formation_energy_eV_per_atom": -0.028, "structure_is_from": "the Materials Project"}], "energy_above_that_mixture_meV_per_atom": 129}, "notes_on_the_results": {"notes": ["Through its 6 O, Pa shares corners with 6 Pu. Through its 6 O, Pu shares corners with 6 Pa.", "The formation energy is relative to tetragonal Pa, distorted δ-Pu (not its usual form, antiferromagnetic in r²SCAN, unlike the real metal) and O₂ molecules."]}, "run_times": {"relaxation_and_ground_state": ["The learned potential PET-OMat, first guess at the structure, which DFT may not use (8 atoms): 15 s on 4 vCPUs (AMD EPYC).", "r²SCAN single point, 7 runs: from 10 s (8 atoms, 4×4×4 k-mesh, light settings) to 58 s (8 atoms, 300 k-points, spin-polarised) on 4 vCPUs (Intel Xeon), summing to 3.8 min.", "r²SCAN single point, 6 runs (spin-polarised): from 12 s (8 atoms, 8×8×8 k-mesh) to 3.5 min (16 atoms, 256 k-points) on 16 vCPUs, summing to 5.2 min.", "r²SCAN relaxation (8 atoms, 4×4×4 k-mesh, spin-polarised, 21 steps): 3.9 min on 4 vCPUs (Intel Xeon).", "r²SCAN single point with band energies, 4 runs (16 atoms, spin-polarised): from 13 s (24 k-points, bands at 12 k-points) to 74 s (256 k-points, bands at 144 k-points) on 16 vCPUs (AMD EPYC), summing to 3.5 min.", "r²SCAN+SOC single point with band energies, 2 runs (16 atoms, 24 k-points): 54 s (bands at 12 k-points) and 6.2 min (with a search for the band edges over many further k-points) on 16 vCPUs (AMD EPYC).", "Together these used 4.8 vCPU-hours."]}}